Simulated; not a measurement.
{"formula": "La3ZnN3", "space_group": "P4/mmm", "property": "relaxed structure and formation energy", "method": {"name": "r²SCAN", "program": "dft", "known_error": "On compounds other than oxides and halides in our tests, it missed measured formation enthalpies by 0.06 eV per atom and volumes by 1.6% on average. Its competing phases and elements may have used any of our builds. Put on one zero, their energies agreed within 0.13 meV per atom in nine of ten, but about one magnetic run in fifty ended in another state."}, "notes": ["A learned potential took the relaxation's first steps, and DFT finished it. No distortion of lower symmetry was looked for, except any that an order of spins or orbitals brings, so the crystal may be unstable against one.", "The hull is built from a list of measured and predicted phases of these elements, in the same method. Most of those were relaxed by a learned potential and then loosely by DFT, which in a few left the potential's cell as it was.", "The states at the Fermi level are averaged over about 0.1 eV.", "A label such as La1 counts that element's sites, in the structure's order.", "The formation energy is relative to double hcp La, hcp Zn and N₂ molecules.", "Our list of phases has no other structure of this formula, so none was compared."], "values": {"formation_energy_eV_per_atom": -1.225, "energy_above_hull_meV_per_atom": 96, "cohesive_energy_eV_per_atom": 5.17, "band_gap_eV": 0.0, "states_at_fermi_level_per_eV_per_atom": 0.38, "unenhanced_sommerfeld_coefficient_mJ_per_K2_per_mol_of_atoms": 0.89, "density_g_per_cm3": 6.84, "volume_Å3_per_atom": 18.18, "magnetic_order": "none", "dimensions_of_bonding": 3, "is_polar": false, "nearest_neighbours_Å": {"Zn–N": 1.96, "La–N": 2.52}, "neighbours": {"La1": "6 N (2 at 2.52 and 4 at 2.67 Å) and 12 La (8 at 3.69 and 4 at 3.77 Å) [LaN₆ octahedron]", "La2": "5 N (1 at 2.55 and 4 at 2.67 Å), 4 Zn at 3.29 Å and 9 La (4 at 3.69, 4 at 3.77 and 1 at 3.84 Å)", "Zn": "2 N at 1.96 Å (180° apart) and 8 La at 3.29 Å", "N1": "6 La (2 at 2.55 and 4 at 2.67 Å)", "N2": "1 Zn at 1.96 Å and 5 La (1 at 2.52 and 4 at 2.67 Å)"}, "shortest_distances_of_other_pairs_Å": {"Zn–Zn": 3.77}, "lowest_mixture_of_other_formulas": [{"formula": "LaN", "space_group": "I4mm", "share_of_atoms": 0.8, "formation_energy_eV_per_atom": -1.531, "structure_is_from": "our own calculations"}, {"formula": "LaZn13", "space_group": "Fm-3c", "share_of_atoms": 0.133, "formation_energy_eV_per_atom": -0.249, "structure_is_from": "the Materials Project"}, {"formula": "La2Zn2N3", "space_group": "C2/m", "share_of_atoms": 0.067, "formation_energy_eV_per_atom": -0.95, "structure_is_from": "Alexandria"}], "energy_above_that_mixture_meV_per_atom": 96}, "structure": {"cell": {"a": 3.77, "c": 8.954}, "sites": [["La", "1a", 0, 0, 0], ["La", "2h", 0.5, 0.5, 0.2853], ["Zn", "1b", 0, 0, 0.5], ["N", "1c", 0.5, 0.5, 0], ["N", "2g", 0, 0, 0.2813]], "relaxed_in": "r²SCAN", "before_relaxation": {"source": "a calculated one from the Alexandria database", "space_group": "P4/mmm", "cell": {"a": 3.783, "c": 8.963}, "sites": [["La", "1a", 0, 0, 0], ["La", "2h", 0.5, 0.5, 0.2826], ["Zn", "1b", 0, 0, 0.5], ["N", "1c", 0.5, 0.5, 0], ["N", "2g", 0, 0, 0.2795]]}}, "notes_on_the_results": {"notes": ["Through its 6 N, La1 shares edges with 12 La, and corners with 4 La (La–N–La 180°). Through its 5 N, La2 shares edges with 8 La, and corners with 5 La (La–N–La 178 to 180°). That count leaves out Zn.", "The LaN in the mixture lies 12 meV per atom below a measured form, which is in space group Fm-3m (COD 1537959).", "No lower state came from starting with parallel spins."]}, "run_times": {"relaxation_and_ground_state": ["The learned potential PET-MAD, first guess at the structure, which DFT may not use (7 atoms): 13 s on 4 vCPUs (AMD EPYC).", "r²SCAN single point, 5 runs (7 atoms): from 7 s (256 k-points, light settings) to 12 s (648 k-points) on 4 vCPUs (AMD EPYC), summing to 43 s.", "r²SCAN relaxation (7 atoms, 294 k-points, 7 steps): 17 s on 4 vCPUs (AMD EPYC).", "r²SCAN relaxation (7 atoms, 648 k-points, 5 steps): 9 s on 16 vCPUs (AMD EPYC).", "r²SCAN single point with band energies (7 atoms, 384 k-points, bands at 178 k-points): 11 s on 4 vCPUs (AMD EPYC).", "Together these used 8.0 vCPU-minutes."]}}